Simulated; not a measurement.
{"formula": "Na3PS4", "space_group": "P-42_1c", "property": "the optical frequencies, with the atoms that move in each", "method": {"name": "lattice dynamics at Γ, starting from the crystal as relaxed in vdW-DF3-opt2", "program": "VASP 6.6.1", "run_in": "vdW-DF3-opt2", "as_run": ["VASP calculated the vibrations at Γ from displacements in vdW-DF3-opt2, for the relaxed crystal."], "in_general": "The harmonic frequencies at the zone centre of the primitive cell are calculated in the ground state's own method and magnetic order, for a metal or an insulator. They leave out the longitudinal shift, anharmonicity and the rest of the zone, so they can't show that a crystal is stable. Against 15 or more crystals' measurements, r²SCAN's and HSE06's highest frequency was typically 2 or 3% off, more if soft. Our DFT code gives the force constants, or VASP the forces on displaced atoms, from which our own scripts take them. The scripts impose the crystal's symmetry and the acoustic sum rule, and find the modes."}, "notes": ["VASP calculated the vibrations at Γ from displacements in vdW-DF3-opt2, for the relaxed crystal."], "structure": {"cell": {"a": 6.889, "c": 7.031}, "sites": [["Na", "2a", 0, 0, 0], ["Na", "4d", 0, 0.5, 0.0748], ["P", "2b", 0, 0, 0.5], ["S", "8e", 0.1548, 0.1924, 0.3315]], "relaxed_in": "vdW-DF3-opt2", "starting_structure": "a measured one from the Crystallography Open Database"}, "values": {"lowest_optical_vibration_at_Γ_in_cm⁻¹": 30, "highest_vibration_at_Γ_without_the_longitudinal_shift_in_cm⁻¹": 537}, "notes_on_the_results": {"notes": ["Optical vibrations at Γ in cm⁻¹, each with the element that has the largest share of its kinetic energy: 30 (×2, 66% Na), 72 (84% Na), 81 (×2, 66% Na), 97 (83% Na), 99 (57% S), 99 (×2, 50% S), 114 (×2, 59% S), 120 (57% S), 137 (×2, 64% S), 149 (85% S), 157 (×2, 87% Na), 158 (90% Na), 166 (×2, 72% Na), 179 (80% Na), 180 (55% Na), 186 (80% Na), 199 (×2, 71% Na), 205 (98% S), 206 (×2, 75% Na), 207 (98% S), 219 (98% S), 222 (99% S), 260 (88% S), 261 (82% S), 272 (×2, 85% S), 273 (×2, 80% S), 387 (100% S), 389 (100% S), 503 (62% P), 504 (×2, 63% P), 535 (65% P), 537 (×2, 66% P). In a polar crystal these are the transverse frequencies.", "Each element's frequency in cm⁻¹, if one of its atoms moved in every primitive cell, all in step, with the other atoms held, as a root mean square over sites and directions: Na 150, P 429 and S 256. The root mean square of all the frequencies at Γ, with the three acoustic ones as zero, is 254 cm⁻¹."]}, "run_times": {"this_calculation": ["VASP, vdW-DF3-opt2 forces in one displaced cell for Γ phonons, 13 runs (16 atoms, 48 k-points): 86 s to 3.3 min each on 16 vCPUs, summing to 30 min."]}}